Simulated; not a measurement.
{"series": "Ba on Pb's site in different crystals", "what_changes": "the host, in order of its band gap", "about": "These values are gathered from the members' own records, and the series may have further members that aren't given here. A pair of members is compared in the methods that have both. The methods disagree on it if two put it in opposite orders, each by more than any stated margin, and it's otherwise too close to tell if one is within that margin. Signs are counted likewise. A percentage is null where the mean size is within the margin. Agreement between methods doesn't show that they're right.", "quantities": [{"quantity": "formation energy from the elements at 0 K, with the Fermi level in mid-gap, in eV", "methods_and_checks": ["The guest comes from its element at 0 K, and any atom that it replaces returns to its own, so no compound limits their chemical potentials. The Fermi level is in the middle of HSE06's gap, and each method has its own lowest charge there. The elements have r²SCAN's structures and magnetic orders in each method, but for weak moments and moves worth under 0.05 eV, and any change that r²SCAN found in a larger supercell is added in each. Unless it's noted otherwise, the r²SCAN and rev-vdW-DF2 values are VASP's, shifted by our DFT code's difference from it on single points in r²SCAN. The HSE06 value comes from the same code and supercells as its levels, with no dispersion forces. The rev-vdW-DF2 value comes from single points in VASP on r²SCAN's structures and spins, at each charge within 0.5 eV of the lowest in r²SCAN. HSE06's and rev-vdW-DF2's formation energies haven't been checked against measurements."], "members": [{"member": "PbSe (Fm-3m)", "r²SCAN+rVV10": -3.27, "HSE06": -3.15, "rev-vdW-DF2": -2.99}, {"member": "PbS (Fm-3m)", "r²SCAN+rVV10": -3.42, "HSE06": -3.33, "rev-vdW-DF2": -3.19}, {"member": "PbTiO3 (P4mm)", "r²SCAN": -4.23, "HSE06": -4.24, "rev-vdW-DF2": -4.17}, {"member": "PbZrO3 (Pbam)", "note": "The host is probably unstable at 0 K.", "r²SCAN": -4.3, "rev-vdW-DF2": -4.21}], "agreement": {"margin": 0.1, "all methods": {"on_each_member's_sign": {"agree": 4, "disagree": 0}, "on_each_pair's_order": {"agree": 3, "disagree": 0, "too_close_to_tell": 1}}, "HSE06 against rev-vdW-DF2": {"on_each_member's_sign": {"agree": 3, "disagree": 0}, "on_each_pair's_order": {"agree": 3, "disagree": 0}, "mean_difference": -0.123, "mean_absolute_difference_as_percent_of_the_mean_size": 3.6, "mean_absolute_difference_in_changes_between_members_as_percent_of_their_mean_size": 7.6}, "r²SCAN+rVV10 against rev-vdW-DF2": {"on_each_member's_sign": {"agree": 2, "disagree": 0}, "on_each_pair's_order": {"agree": 1, "disagree": 0}, "mean_difference": -0.255, "mean_absolute_difference_as_percent_of_the_mean_size": 8.3, "mean_absolute_difference_in_changes_between_members_as_percent_of_their_mean_size": 25.0}, "r²SCAN against rev-vdW-DF2": {"on_each_member's_sign": {"agree": 2, "disagree": 0}, "on_each_pair's_order": {"agree": 0, "disagree": 0, "too_close_to_tell": 1}, "mean_difference": -0.075, "mean_absolute_difference_as_percent_of_the_mean_size": 1.8, "mean_absolute_difference_in_changes_between_members_as_percent_of_their_mean_size": null}}}]}